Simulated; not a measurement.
{"material": "amorphous Tb₀.₇Ba₀.₃O₀.₉₈N₀.₂₅ on 4H-SiC", "family": "amorphous insulators on GaN and silicon carbide", "design": {"channel": "4H-SiC", "host": "Tb", "guest": "Ba", "share": 0.3, "nitrogen": 0.2}, "what": "one cell of amorphous Tb₀.₇Ba₀.₃O₀.₉₈N₀.₂₅", "formula": "Ba13Tb30N10O43", "method": "Quenched from the melt with the learned potential PET-MAD, which also gave the vibrations, and relaxed with its cell in r²SCAN (our DFT code). The gap with vibrations is from one snapshot, so its difference from the gap at rest is noisy. A gap is at Γ. It passes over one filled level for every 20 anions, and up to as many empty ones that are spread over fewer than ten atoms. The optical permittivity is from r²SCAN in VASP.", "check_against_measurements": {"summary": "Barriers for holes were compared with 18 photoemission values from three groups, mostly of simple oxides on GaN. A change of insulator within one group's values was 0.63 eV off, against 1.03 eV for predicting no change, but among the metal oxides alone it was hardly better than predicting no change. Barriers for electrons failed the same check (1.6 eV off, no better than no change), and oxynitrides, the interface's own dipole and the other properties are unchecked.", "properties": {"barrier for holes": {"bar": "missed, with an error in a change of 0.63 eV, where 0.5 was allowed and predicting no change gives 1.03", "least_change_taken_as_resolved": "0.65 eV"}}, "failed": {"barrier for electrons": "an error in a change of 1.63 eV, against a bar of 0.50 and 1.60 for predicting no change"}}, "caveats": ["The learned potential treated Tb as Y. DFT has Tb with its 4f shell in the core, so the edges leave out any 4f levels.", "By our own rule, a cell is partly crystallised if its cations' strongest Bragg peak is over half a perfect crystal's. Glassy ones have 0.15 to 0.4 of it, and some lie between.", "The hybrid's gaps of these glasses can miss those of real films by about 2 eV either way. Silica's is 9.9 eV against a measured 8.9 (Afanas'ev and Stesmans, 2000), and MgO's barriers on GaN are 2.3 eV for holes and 0.1 for electrons, against a measured 1.2 and 2.8 (Supardan and colleagues, 2019)."], "caution": "Some of these results are doubtful; see the notes after them.", "quench_ps": 14.4, "partly_crystallised": false, "density_g_cm3": 6.667, "optical_permittivity_zz": 6.381, "gap_ev": {"r2scan": 2.8, "hse06": 3.488, "dielectric_dependent_pbe0": 3.552, "dielectric_dependent_pbe0_with_vibrations": 3.438}, "cations": {"Ba": {"anions_around": 5.0, "median_bond_angstrom": 2.705}, "Tb": {"anions_around": 5.233, "median_bond_angstrom": 2.273}}, "largest_force_left_ev_angstrom": 0.06, "structure_from_learned_potential": {"lattice_angstrom": [[12.21, 0.0, 0.0], [0.0, 12.21, 0.0], [0.0, 0.0, 12.21]], "sites_fractional": [["O", 0.9037, 0.6266, 0.1368], ["Ba", 0.6618, 0.933, 0.6251], ["O", 0.5097, 0.5883, 0.5713], ["Tb", 0.1684, 0.8661, 0.9896], ["Tb", 0.0862, 0.8832, 0.2407], ["O", 0.8378, 0.347, 0.9692], ["O", 0.1122, 0.256, 0.2494], ["Tb", 0.2083, 0.3554, 0.142], ["O", 0.6189, 0.4426, 0.2336], ["O", 0.604, 0.8114, 0.8195], ["O", 0.9397, 0.8036, 0.3156], ["O", 0.084, 0.3313, 0.9995], ["O", 0.8613, 0.5847, 0.8909], ["Tb", 0.7723, 0.5432, 0.2701], ["Ba", 0.6441, 0.3287, 0.4073], ["Tb", 0.4432, 0.8828, 0.8937], ["O", 0.0921, 0.488, 0.192], ["Tb", 0.4415, 0.1028, 0.4337], ["Tb", 0.4988, 0.1556, 0.7038], ["Tb", 0.3676, 0.8647, 0.1662], ["N", 0.8499, 0.4687, 0.4462], ["O", 0.6799, 0.6241, 0.411], ["Tb", 0.2281, 0.1079, 0.2581], ["Tb", 0.4542, 0.4179, 0.645], ["Tb", 0.9875, 0.3835, 0.331], ["N", 0.3315, 0.7822, 0.0061], ["O", 0.4336, 0.6641, 0.2037], ["O", 0.2636, 0.1471, 0.4306], ["O", 0.0652, 0.0416, 0.3074], ["N", 0.9213, 0.558, 0.3955], ["O", 0.7048, 0.7273, 0.2238], ["O", 0.4208, 0.0422, 0.8158], ["Tb", 0.5111, 0.6734, 0.7274], ["Ba", 0.5446, 0.7583, 0.356], ["O", 0.3405, 0.4704, 0.0639], ["Tb", 0.0271, 0.6393, 0.2722], ["O", 0.95, 0.8081, 0.8091], ["O", 0.3743, 0.7865, 0.7475], ["Tb", 0.4515, 0.4888, 0.2082], ["Tb", 0.7776, 0.7295, 0.7914], ["O", 0.2161, 0.9664, 0.1336], ["O", 0.6463, 0.3785, 0.6293], ["O", 0.4774, 0.0163, 0.5812], ["O", 0.6718, 0.5889, 0.754], ["Tb", 0.7684, 0.2464, 0.6381], ["Tb", 0.7053, 0.5558, 0.5717], ["N", 0.7916, 0.7297, 0.6055], ["N", 0.616, 0.4586, 0.9784], ["Tb", 0.6969, 0.3398, 0.0926], ["Ba", 0.281, 0.1526, 0.9224], ["Tb", 0.2531, 0.6397, 0.1029], ["O", 0.9999, 0.8637, 0.0833], ["O", 0.3243, 0.4208, 0.3094], ["Tb", 0.7523, 0.4521, 0.8419], ["O", 0.6159, 0.1881, 0.0508], ["Ba", 0.9597, 0.1432, 0.1343], ["Tb", 0.9522, 0.4586, 0.0674], ["O", 0.3286, 0.2055, 0.1312], ["Ba", 0.2743, 0.9502, 0.6649], ["O", 0.1221, 0.6736, 0.9791], ["Tb", 0.8263, 0.8417, 0.1604], ["Ba", 0.0069, 0.7901, 0.5858], ["O", 0.7979, 0.016, 0.1841], ["N", 0.8854, 0.3438, 0.7316], ["Tb", 0.4533, 0.4196, 0.9236], ["Ba", 0.0311, 0.131, 0.4895], ["Tb", 0.4958, 0.1147, 0.1575], ["Ba", 0.7066, 0.0357, 0.9462], ["Ba", 0.6142, 0.6795, 0.0351], ["Ba", 0.2925, 0.6218, 0.4665], ["O", 0.7819, 0.8045, 0.99], ["O", 0.9141, 0.1017, 0.9029], ["N", 0.5808, 0.1476, 0.3188], ["Tb", 0.949, 0.7169, 0.9747], ["Ba", 0.2308, 0.6342, 0.7969], ["O", 0.3879, 0.0065, 0.2833], ["N", 0.1931, 0.7333, 0.2509], ["Tb", 0.2668, 0.3265, 0.4545], ["N", 0.1727, 0.9846, 0.8578], ["N", 0.8568, 0.3814, 0.1988], ["O", 0.4459, 0.2602, 0.5403], ["O", 0.2958, 0.4509, 0.5755], ["Ba", 0.0101, 0.4783, 0.6027], ["Tb", 0.7331, 0.0592, 0.3461], ["O", 0.1575, 0.6682, 0.6081], ["O", 0.6722, 0.1222, 0.7279], ["O", 0.0896, 0.3381, 0.4781], ["Tb", 0.9609, 0.2681, 0.8736], ["O", 0.8041, 0.1661, 0.4766], ["O", 0.052, 0.9852, 0.6339], ["Tb", 0.0047, 0.9807, 0.8026], ["Tb", 0.8025, 0.7531, 0.4233], ["O", 0.4221, 0.536, 0.795], ["O", 0.4957, 0.9523, 0.065], ["O", 0.6982, 0.9001, 0.4191], ["O", 0.4335, 0.2983, 0.7924]]}, "structure_after_r2scan": {"lattice_angstrom": [[12.046, 0.461, 0.779], [0.461, 12.199, -0.133], [0.779, -0.133, 12.58]], "sites_fractional": [["O", 0.9447, 0.6068, 0.1208], ["Ba", 0.6462, 0.9129, 0.6233], ["O", 0.4762, 0.5786, 0.6518], ["Tb", 0.1916, 0.8559, 0.9828], ["Tb", 0.1175, 0.8328, 0.2383], ["O", 0.8338, 0.3637, 0.9641], ["O", 0.0821, 0.198, 0.2411], ["Tb", 0.1908, 0.3134, 0.1399], ["O", 0.5776, 0.4823, 0.2212], ["O", 0.6698, 0.8803, 0.8298], ["O", 0.9626, 0.7697, 0.3212], ["O", 0.0845, 0.2903, 0.0132], ["O", 0.8579, 0.6086, 0.8871], ["Tb", 0.7278, 0.541, 0.2968], ["Ba", 0.5603, 0.3523, 0.393], ["Tb", 0.4884, 0.9075, 0.881], ["O", 0.0578, 0.4258, 0.21], ["Tb", 0.4242, 0.1056, 0.4236], ["Tb", 0.4949, 0.1564, 0.6705], ["Tb", 0.3956, 0.8496, 0.1417], ["N", 0.8067, 0.4768, 0.4539], ["O", 0.6295, 0.6637, 0.4577], ["Tb", 0.2238, 0.0754, 0.2653], ["Tb", 0.4151, 0.4158, 0.6811], ["Tb", 0.936, 0.3473, 0.3376], ["N", 0.3827, 0.7614, 0.9764], ["O", 0.4657, 0.7116, 0.2268], ["O", 0.2559, 0.1763, 0.4076], ["O", 0.1231, 0.9579, 0.364], ["N", 0.8908, 0.5406, 0.3871], ["O", 0.7283, 0.7161, 0.2515], ["O", 0.4339, 0.0451, 0.7924], ["Tb", 0.4839, 0.6478, 0.8148], ["Ba", 0.5553, 0.8317, 0.3569], ["O", 0.3307, 0.4418, 0.09], ["Tb", 0.0325, 0.5944, 0.2615], ["O", 0.9519, 0.8173, 0.8272], ["O", 0.469, 0.8064, 0.7402], ["Tb", 0.3914, 0.5448, 0.2243], ["Tb", 0.8002, 0.7432, 0.7779], ["O", 0.2284, 0.9383, 0.1343], ["O", 0.6048, 0.3848, 0.596], ["O", 0.4709, 0.0059, 0.5513], ["O", 0.6684, 0.6145, 0.7621], ["Tb", 0.7559, 0.2738, 0.5934], ["Tb", 0.6598, 0.5605, 0.5921], ["N", 0.8402, 0.7265, 0.6009], ["N", 0.5974, 0.4787, 0.9696], ["Tb", 0.6737, 0.3645, 0.0928], ["Ba", 0.2668, 0.1622, 0.8957], ["Tb", 0.2744, 0.609, 0.0181], ["O", 0.0185, 0.8582, 0.0979], ["O", 0.3535, 0.4569, 0.3695], ["Tb", 0.752, 0.477, 0.8484], ["O", 0.5626, 0.242, 0.0453], ["Ba", 0.993, 0.0998, 0.0911], ["Tb", 0.9458, 0.4296, 0.0771], ["O", 0.3203, 0.1725, 0.1306], ["Ba", 0.301, 0.9221, 0.672], ["O", 0.1413, 0.6876, 0.9399], ["Tb", 0.8428, 0.8483, 0.2049], ["Ba", 0.0466, 0.8287, 0.5291], ["O", 0.8124, 0.0289, 0.186], ["N", 0.846, 0.3514, 0.7193], ["Tb", 0.4607, 0.3731, 0.9538], ["Ba", 0.0477, 0.1376, 0.4939], ["Tb", 0.4921, 0.1167, 0.1538], ["Ba", 0.7369, 0.0034, 0.9759], ["Ba", 0.6433, 0.6776, 0.0708], ["Ba", 0.3663, 0.6358, 0.502], ["O", 0.7938, 0.8169, 0.0458], ["O", 0.9122, 0.1071, 0.8928], ["N", 0.5718, 0.1556, 0.3129], ["Tb", 0.9524, 0.7208, 0.9816], ["Ba", 0.162, 0.6096, 0.7506], ["O", 0.4003, 0.9919, 0.2772], ["N", 0.2154, 0.6646, 0.1999], ["Tb", 0.2504, 0.3507, 0.4769], ["N", 0.1765, 0.9809, 0.8681], ["N", 0.8152, 0.3866, 0.2045], ["O", 0.4125, 0.2626, 0.5447], ["O", 0.268, 0.4754, 0.6044], ["Ba", 0.9627, 0.4956, 0.5863], ["Tb", 0.7428, 0.0871, 0.3448], ["O", 0.2109, 0.7417, 0.6089], ["O", 0.6719, 0.1264, 0.632], ["O", 0.0695, 0.3569, 0.4608], ["Tb", 0.9424, 0.2697, 0.839], ["O", 0.8387, 0.2072, 0.43], ["O", 0.0683, 0.9961, 0.6337], ["Tb", 0.0185, 0.9766, 0.7987], ["Tb", 0.8105, 0.7273, 0.4336], ["O", 0.362, 0.518, 0.8563], ["O", 0.521, 0.9561, 0.0561], ["O", 0.7457, 0.91, 0.3895], ["O", 0.4388, 0.2865, 0.7985]]}, "notes_on_the_results": {"known_limit": "Against 12 measured cases on GaN and SiC, ten of this method's conduction edges were within about 0.8 eV, as often high as low. MgO's was about 3 eV too low, and that of an oxide of Al and Ti 1.5 eV too high. So a change in the barrier for electrons between insulators was no better than predicting none. Where our DFT code holds a lanthanide's 4f shell in the core, it uses pslibrary's PAW files with an added f projector. That projector was set by agreement with VASP, so a repeat in VASP isn't wholly independent. "}, "run_times": ["r²SCAN and HSE06 on the channel's crystal in our DFT code (8 atoms): 8 s on 16 vCPUs (Intel Xeon).", "melt, quench and vibrations of the glass with PET-MAD, 6 runs (96 atoms): 1,498 to 1,754 s each on 4 vCPUs (AMD EPYC).", "r²SCAN relaxation of the glass in our DFT code, 6 runs (96 atoms): 163 to 958 s each on 16 vCPUs (AMD EPYC, Intel Xeon).", "levels of the glass in our DFT code, once with HSE06 and twice with dielectric-dependent PBE0, 6 runs (96 atoms): 318 to 675 s each on 16 vCPUs (AMD EPYC, Intel Xeon).", "melt and quench of the insulator on the channel with PET-MAD, 10 runs (268 atoms): 740 to 1,811 s each on 16 vCPUs (AMD EPYC, Intel Xeon).", "r²SCAN relaxation of the stack in our DFT code, 10 runs (364 atoms): 273 to 986 s each on 16 vCPUs (AMD EPYC, Intel Xeon)."]}